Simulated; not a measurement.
{"formula": "Hf4Zn3Al", "space_group": "Pmm2", "property": "Bader charges", "method": {"name": "r²SCAN, with Bader's analysis of the density", "program": "our DFT code", "known_error": "In our tests on over 100 crystals, our DFT code's and VASP's mean charges of an element differed by 0.01 e in the median, and by about 0.3 e at most, in perchlorates, where our DFT code's match a calculation with all the electrons."}, "notes": ["Sites are numbered by element in the order of the structure's list, and are given only where an element's atoms differ by 0.05 e or more.", "A Bader charge is not an oxidation state: in a salt it's usually smaller, and in an alloy it also counts how the atoms share the space.", "Our own script averages the atoms' charges, and gives any maximum of the density on a bond between two like atoms of a non-metal or metalloid to those atoms.", "Electrons between the atoms, as in an electride, count as an atom's unless the density has a maximum there.", "The values leave out spin–orbit coupling."], "structure": {"cell": {"a": 3.293, "b": 4.125, "c": 10.782}, "sites": [["Hf", "1a", 0, 0, 0], ["Hf", "1b", 0, 0.5, 0.3365], ["Hf", "1c", 0.5, 0, 0.5059], ["Hf", "1d", 0.5, 0.5, 0.8322], ["Zn", "1a", 0, 0, 0.7358], ["Zn", "1b", 0, 0.5, 0.6006], ["Zn", "1c", 0.5, 0, 0.2391], ["Al", "1d", 0.5, 0.5, 0.1029]], "relaxed_in": "r²SCAN", "starting_structure": "a calculated one from the Alexandria database"}, "values": {"mean_charges_e": {"Hf": 1.01, "Zn": -1.21, "Al": -0.38}, "charges_of_unlike_sites_e": {"Hf1": 0.9, "Hf2": 1.03, "Hf3": 1.05, "Hf4": 1.04, "Zn1": -1.06, "Zn2": -1.06, "Zn3": -1.51}, "mean_basin_volumes_Å3": {"Hf": 17.5, "Zn": 19.6, "Al": 17.5}}, "ground_state": {"method": "r²SCAN", "program": "our DFT code", "energy_above_hull_meV_per_atom": 29, "magnetic_order": "none"}, "run_times": {"this_property": ["Our DFT code, r²SCAN single point with Bader charges (8 atoms, 594 k-points): 80 s on 4 vCPUs (AMD EPYC)."]}}